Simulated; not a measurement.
{"formula": "NiSnSbO6", "space_group": "C2/c", "property": "lattice thermal conductivity", "of": {"temperature_K": 600}, "method": {"name": "the phonons' Boltzmann equation with three-phonon, four-phonon and isotope scattering but none by spins, and wave-like tunnelling between branches, on forces from r²SCAN+U", "program": "The DFT code, phono3py 4.13 and FourPhonon 1.3, with our own scripts for the force constants", "known_error": "Our test against measurement left out runs that failed such a check."}, "notes": ["The crystal is taken as perfectly ordered, and any mixing of its elements on one kind of site, as in a solid solution, would usually lower the conductivity, and greatly if their masses differ widely.", "The forces are those of the antiferromagnetic state that was calculated, at 0 K. Heat that the spins carry is left out, and so is their scattering of phonons. That scattering would lower the lattice's part, above all where the spins are disordered. In our test at 300 K, MnF₂, MnO and MnTe, and NiO and Fe₂O₃ with a U, came out at 0.7 to 1.4 times their measured conductivities, but Cr₂O₃ at 3.4 times.", "Wavevectors q are in the reciprocal axes of the conventional cell.", "The values leave out spin–orbit coupling.", "The remaining notes are on the crystal's structure and ground state.", "In our tests on oxides, the gap in r²SCAN with a U missed measured ones by 0.5 eV on average, and was about as often too wide as too narrow.", "r²SCAN+U can choose the wrong magnetic order, or give one to a crystal that really has none."], "caution": "Some of these results are doubtful; see the notes after them.", "structure": {"cell": {"a": 5.377, "b": 9.015, "c": 8.562, "beta": 94.18}, "sites": [["Ni", "4a", 0, 0, 0], ["Sn", "4e", 0, 0.3281, 0.25], ["Sb", "4e", 0, 0.6733, 0.25], ["O", "8f", 0.1322, 0.4945, 0.6176], ["O", "8f", 0.1582, 0.1702, 0.63], ["O", "8f", 0.1736, 0.1641, 0.1313]], "relaxed_in": "r²SCAN+U (U = 2.4 eV on Ni)", "starting_structure": "a calculated one from the Alexandria database"}, "values": {"conductivity_W_per_m_K": null}, "ground_state": {"method": "r²SCAN+U", "program": "dft", "energy_above_hull_meV_per_atom": 207, "magnetic_order": "antiferromagnetic", "kind_of_order_is_decided_in_this_method": false}, "notes_on_the_results": {"notes": ["The conductivity isn't settled, since the fitted force constants miss the cubic forces by 27.6%, where the limit is 25%. That is a failure of the fit, which in a magnet or a metal can come of the electrons changing their state as the atoms move.", "The solution itself came to 2.32 W/(m K), as a mean over directions. That and the figures below may be far off, and count as no values. The force constants were fitted to the forces in 40 randomly displaced supercells, with Born charges found by perturbation theory with PBEsol+U, on the crystal as relaxed in that, with a U of 6.2 eV on Ni.", "By direction, the solution came to 2.10 W/(m K) along a, 2.63 along b and 2.16 along c, and its principal values are 1.72, 2.60 and 2.63. The lowest lies 41° from a.", "The heat capacity is 3.33 MJ/(m³ K). In displacements as large as classical thermal motion's, the cubic forces are 22% of the harmonic ones. The strongest bonds set that figure, which says little of a loosely held atom. Over all the modes, most of which carry little heat, the phonons' widths are on average 6.2% of their frequencies, and would be 3.1% without four-phonon scattering. Four-phonon collisions make 22% of the scattering of those that carry the heat.", "Half of the heat is carried by phonons below 79 cm⁻¹, and nine tenths below 311, in a spectrum that reaches 698. Half is carried by free paths of over 6.1 nm, in modes that hold 0.75% of the heat capacity. Half is carried by phonons that are faster than 3.1 km/s, and half by those that live longer than 2.2 ps. These medians follow whichever modes still carry the heat, so more scattering can raise them.", "By frequency, in steps of 50 cm⁻¹ from zero, the shares of the heat are 27, 30, 9, 11, 8, 4, 4, 2 and 0%, with 5% above 450. By branch, counted from the lowest at each wavevector, the first 6 carry 8, 24, 20, 4, 2 and 1%, and the other 48 together 41%.", "These are the 8 modes with the largest shares of the heat on this mesh of 350 wavevectors, each with its number of equivalent wavevectors, its frequency, speed and lifetime, and their joint share: branch 3 at q = (0, 1/5, 0), ×2, 52 cm⁻¹, 6.9 km/s, 16 ps, 7.7%; branch 3 at q = (0, 1/5, 1/5), ×4, 66 cm⁻¹, 6.0 km/s, 5.7 ps, 4.0%; branch 3 at q = (0, 0, 1/5), ×2, 42 cm⁻¹, 5.3 km/s, 12 ps, 4.0%; branch 2 at q = (1/7, 1/5, 0), ×4, 45 cm⁻¹, 3.8 km/s, 11 ps, 3.4%; branch 2 at q = (0, 1/5, 0), ×2, 26 cm⁻¹, 3.4 km/s, 20 ps, 2.4%; branch 2 at q = (0, 1/5, 1/5), ×4, 36 cm⁻¹, 3.6 km/s, 9.1 ps, 2.3%; branch 2 at q = (1/7, 0, 0), ×2, 29 cm⁻¹, 3.2 km/s, 17 ps, 2.3%; branch 2 at q = (1/7, 0, −1/5), ×2, 39 cm⁻¹, 3.4 km/s, 15 ps, 1.9%. The modes nearest Γ also stand for the longer waves that the mesh misses, so their shares, and those of the lowest frequencies, depend on the mesh. The four-phonon rates are sampled at random, so the lifetime and share of a mode that is scattered mostly that way can be far off.", "It would be 39% higher without four-phonon scattering, the same with one isotope of each element, and the same by relaxation times. Tunnelling between modes gives 23% of it, or 0.53 W/(m K), which is left out of the shares of the heat above. Our own correction for the longest sound waves, which phono3py's mesh samples poorly, gives 11% of the conductivity. In grains of 100 nm, whose walls scatter every phonon, it is 2.00 W/(m K), or 86% as much. That includes 0.53 W/(m K) of tunnelling, which was calculated again with the walls' scattering added to the modes' widths. Of the heat in those grains, tunnelling aside, half is carried below 105 cm⁻¹ and nine tenths below 336, and the lowest three branches carry 43%. With tunnelling, the conductivity within such a grain is 1.88 W/(m K) along a, 2.14 along b and 1.92 along c. Tunnelling isn't calculated again for the mean values without four-phonon scattering and with one isotope of each element, but is held at 0.53 W/(m K).", "By the fitted force constants, the lowest optical mode at Γ is 87 cm⁻¹, moving the atoms mostly along a, with 50% of its kinetic energy on Sn, 30% on Sb and 20% on O; and the lowest mode of the waves that double the cell, at q = (1/2, 1/2, 0), is 51 cm⁻¹, with 54% of its kinetic energy on Ni, 23% on Sn, 12% on O and 10% on Sb. A mode can be low because its atoms are heavy, so these shares needn't show which atom is held most loosely.", "At 600 K its phonons are strongly damped. Heat then also shifts their frequencies, which is left out, and can change the value by a third or more.", "A separate calculation of its harmonic spectrum, by frozen waves, found no imaginary mode at its own wavevectors.", "The remaining notes are on the crystal's structure and ground state.", "The crystal's relaxation began in space group P-31c with 18 atoms in the primitive cell, and didn't keep that symmetry.", "Against the structure on which the magnetic orders were first compared, the lowest one's relaxation strains the crystal by up to 4.7% and shifts atoms by up to 0.16 Å."]}, "run_times": {"this_property": ["Drawing of randomly displaced supercells: 3 s on 4 vCPUs (AMD EPYC).", "r²SCAN+U single point, 44 runs (spin-polarised): from 69 s (108 atoms, 6 k-points) to 14 min (180 atoms, 9 k-points) on 16 vCPUs (Intel Xeon), summing to 2.9 h.", "PBEsol+U single point, 2 runs (36 atoms, 24 k-points, spin-polarised): 46 s each on 4 vCPUs (Intel Xeon).", "PBEsol+U single point, 2 runs (36 atoms, spin-polarised): 31 s (84 k-points) and 42 s (96 k-points) on 16 vCPUs (Intel Xeon).", "PBEsol+U search for the lowest filling of the orbitals (36 atoms, 8 k-points, spin-polarised, light settings): 1.7 min on 4 vCPUs (Intel Xeon).", "PBEsol+U relaxation (36 atoms, 54 k-points, spin-polarised, 7 steps): 52 s on 16 vCPUs (Intel Xeon).", "PBEsol+U single point with band energies, 3 runs (36 atoms, 84 k-points, spin-polarised): from 54 s (bands at 10 k-points) to 73 s (bands at 124 k-points) on 16 vCPUs (Intel Xeon), summing to 3.0 min.", "PBEsol+U DFPT permittivity and Born charges with their ground state (36 atoms, 84 k-points, further k-points of its own for the field's response, spin-polarised): 11 min on 16 vCPUs (Intel Xeon).", "phono3py and FourPhonon, phonon Boltzmann transport with three-phonon scattering and randomly sampled four-phonon processes, after a fit of force constants to given forces (18 atoms, 350 three-phonon q-points): 4.3 min on 16 vCPUs (Intel Xeon).", "Together these used 52 vCPU-hours."]}}